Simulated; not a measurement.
{"formula": "Li8GdO6", "space_group": "R-3", "property": "electric field gradients and quadrupole couplings", "method": {"name": "r²SCAN", "program": "dft", "known_error": "In our tests on 74 crystals, none a known magnet or with a U, 83 quadrupole couplings lay typically 10% from the measured ones, but small ones can be far off, and in four salts with nearly degenerate d orbitals Fe's Mössbauer splittings were mostly 1.6 to 3 times too large."}, "notes": ["The gradients are for atoms at rest. Vzz is the tensor's principal value of largest size. A coupling is the size of eQVzz/h, for the isotope's tabulated quadrupole moment Q (Stone, IAEA, INDC(NDS)-0833, 2021). A site's number counts its element's sites in the structure's order.", "Spin–orbit coupling is left out, which can move the gradients at and beside Gd. In our tests it moved some heavy elements' by next to nothing, and Bi's in Bi₂Se₃ by over half.", "The gradient at Gd is less sure than the known error says: in our tests on three metals, Gd's was 0.4 to 1.6 times the measured one.", "The gradients are those of the magnetic state, whose order, uneven filling of the orbitals or slight distortion can give a site a gradient or an asymmetry that the structure's symmetry forbids. Where it makes a site's atoms differ, the largest is given. An NQR line leaves out the hyperfine field of that order, which would split it.", "The remaining notes are on the crystal's structure and ground state.", "Without a U, r²SCAN can turn an insulating oxide or halide with moments into a metal.", "r²SCAN can choose the wrong magnetic order in a metal."], "caution": "Some of these results are doubtful; see the notes after them.", "values": {"sites": {"Li1": {"Vzz_1e21_V_per_m2": 0.08, "asymmetry": 0.0, "Vzz_axis": "along c", "isotope": "7Li", "quadrupole_coupling_size_MHz": 0.079, "highest_NQR_line_MHz": 0.039}, "Li2": {"Vzz_1e21_V_per_m2": -0.11, "asymmetry": 0.69, "Vzz_axis": "at 12° to its shortest bond (to O)", "isotope": "7Li", "quadrupole_coupling_size_MHz": 0.106, "highest_NQR_line_MHz": 0.057}, "Gd": {"Vzz_1e21_V_per_m2": -10.7, "asymmetry": 0.0, "isotope": "155Gd", "quadrupole_coupling_size_MHz": 328, "highest_NQR_line_MHz": 164}, "O": {"Vzz_1e21_V_per_m2": 1.04, "asymmetry": 0.53, "isotope": "17O", "quadrupole_coupling_size_MHz": 0.646, "highest_NQR_line_MHz": 0.185}}}, "structure": {"cell": {"a": 5.567, "c": 16.035}, "sites": [["Li", "6c", 0, 0, 0.3566], ["Li", "18f", 0.0163, 0.3112, 0.2101], ["Gd", "3a", 0, 0, 0], ["O", "18f", 0.0041, 0.3553, 0.753]], "relaxed_in": "r²SCAN", "starting_structure": "a guess, made by putting other elements into another crystal's structure, and relaxing or resizing it with learned potentials"}, "ground_state": {"method": "r²SCAN", "program": "dft", "energy_above_hull_meV_per_atom": 72, "magnetic_order": "ferromagnetic"}, "notes_on_the_results": {"notes": ["At Gd and O, a coarser mesh of k-points may change the gradient by up to a quarter, or by 0.04 × 10²¹ V/m² where it is small.", "The remaining notes are on the crystal's structure and ground state.", "The ground state's Fermi level lies about 0.2 eV below a gap of about 4.5 eV, with 1 hole between them for every 15 atoms."]}, "run_times": {"this_property": ["r²SCAN single point with electric field gradients, 2 runs (15 atoms, spin-polarised): 32 s (675 k-points) and 75 s (1,568 k-points) on 16 vCPUs (Intel Xeon)."]}}